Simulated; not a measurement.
{"subject": "Segregation of Mn to the coherent interface of Cu(111) with two sheets of h-BN", "series": ["Guests at the coherent interface of Cu(111) with two sheets of h-BN, in which the guest changes", "Mn at the interfaces of Cu (fcc), in which the other material or the faces that meet changes"], "method": "Plane-wave PAW r²SCAN+rVV10, at a cutoff of 510 eV, with no spin–orbit coupling, zero-point energy or entropy. The periodic cell has 132 sites and one guest for every 0.66 nm² of the interface, 8.7 Å from its images. Its size is fixed, and its second interface, whose atoms are held, is 15.4 Å away across the Cu. The learned potential PET-OMAT proposed forms at the interface from 17 starts. r²SCAN+rVV10 relaxed 5 of those forms, mostly the likeliest to be lowest. The perfect crystal, in a cell of 108 sites, was searched likewise. The starts had the guest both on sites and in holes, and an atom that it replaces goes to the perfect crystal. A guest beside a vacancy wasn't tried, and a large one may lie lower there. Nor was it tried on the sites of the BN or inside that, where it may lie lower. Relaxations ran to 0.015 eV/Å, looser than the program's default, on 6 k-points with a Gaussian smearing of 0.25 eV. Each energy is a single point on 37 k-points, at a smearing of 0.15 eV, with a search for lower electronic states, extrapolated to no smearing. In those the program solves a few k-points and interpolates to the rest, which isn't its default, and the search's trials take a coarser mesh. The other cells' meshes are about as dense. The other methods are such single points on r²SCAN+rVV10's lowest structures, scaled to their own volume of Cu: rev-vdW-DF2 (480 eV, lengths × 1.0138) and RPBE+D4 (480 eV, lengths × 0.998). Neighbours are an element's atoms up to 1.25 times as far as its nearest. A segregation energy is a form's energy less that of the guest's lowest form in the perfect crystal, so a negative one means that the interface binds it. Whether the guest would dissolve or precipitate isn't tested.", "known_errors": "In our tests on 6 cases at interfaces, twice the area moved the lowest segregation energy by 0.04 eV on average (8% of the mean size, and at most 0.11 eV), and the change in the work of separation by 0.07 eV on average (8% of the mean size, and at most 0.18 eV). Harder searches on other potentials found a form over 0.05 eV lower, in the bulk or at the interface, in none of 20 random cases, and on the faces in 4 of 20. None of those tests had a compound wire or SiO2. ", "lab_check": "Too few measurements could be compared to pass or fail our segregation energies at interfaces. Against the only one, a loosely measured enthalpy at Al's interface with Al₂O₃, r²SCAN bound the guest too weakly, by 57% of the measured size.", "clean_interface": {"method": "r²SCAN+rVV10", "surface_cells_of_wire_and_partner": [1, 1], "angle_between_their_shortest_lattice_vectors_deg": 0.0, "wire_strain_percent": 0, "partner_principal_strains_percent": [0.7, 0.7], "wire_thickness_A": 15.4, "partner_thickness_A": 6.4, "wire_atoms_in_a_full_layer": 12, "wire_atoms_added_at_the_interface": 0, "wires_outer_layers": [{"atoms": 12, "spacing_from_the_partners_first_layer_A": 3.12}], "pairs_across_the_interface": {"Cu-B": {"shortest_A": 3.44}, "Cu-N": {"shortest_A": 3.13}}, "work_of_separation_J_m2": 0.53, "work_of_parting_one_layer_within_the_wire_J_m2": 3.28, "found_by": "learned potentials' searches over translations and the number of the wire's atoms, with the lowest forms relaxed in r²SCAN+rVV10. The orientation and termination were chosen, and the interface was kept sharp."}, "doubts": ["Some of these results are doubtful; see the notes after them."], "in_the_perfect_crystal": [{"form": "in place of Cu", "r²SCAN+rVV10": {"site_without_the_guest": {"neighbours": "12 Cu at a mean 2.52 Å", "Voronoi_volume_A3": 11.3}, "guest_to_neighbours_A": {"Cu": [2.55, 2.55, 2.55, 2.55, 2.55, 2.55, 2.55, 2.55, 2.55, 2.55, 2.55, 2.55]}, "guest_Voronoi_volume_A3": 11.7, "largest_move_of_the_host_A": 0.03, "guest_Bader_charge_e": 0.7, "guest_Hirshfeld_moment_muB": 3.83}, "rev-vdW-DF2": {"guest_Hirshfeld_moment_muB": 3.53}, "RPBE+D4": {"guest_Hirshfeld_moment_muB": 3.48}}], "at_the_interface": [{"form": "in place of Cu, 1.6 Å from the plane (the roomiest site)", "such_places_per_nm2": 18.22, "r²SCAN+rVV10": {"site_without_the_guest": {"neighbours": "9 Cu at a mean 2.51 Å, 1 N at a mean 3.13 Å and 6 B at a mean 3.85 Å", "Voronoi_volume_A3": 13.8}, "guest_to_neighbours_A": {"Cu": [2.57, 2.57, 2.57, 2.57, 2.57, 2.57, 2.69, 2.69, 2.69], "N": [2.79], "B": [3.2, 3.21, 3.21]}, "guest_Voronoi_volume_A3": 14.5, "largest_move_of_the_host_A": 0.07, "guest_Bader_charge_e": 0.72, "guest_Hirshfeld_moment_muB": 4.16, "segregation_energy_eV": -0.09}, "RPBE+D4": {"guest_Hirshfeld_moment_muB": 3.89}}, {"form": "in place of Cu, 3.6 Å from the plane (the tightest site)", "such_places_per_nm2": 18.22, "r²SCAN+rVV10": {"site_without_the_guest": {"neighbours": "12 Cu at a mean 2.51 Å", "Voronoi_volume_A3": 11.2}, "guest_to_neighbours_A": {"Cu": [2.52, 2.52, 2.52, 2.54, 2.54, 2.54, 2.54, 2.54, 2.54, 2.57, 2.58, 2.58]}, "guest_Voronoi_volume_A3": 11.7, "largest_move_of_the_host_A": 0.09, "guest_Bader_charge_e": 0.72, "guest_Hirshfeld_moment_muB": 3.83, "segregation_energy_eV": 0.0}}, {"form": "on a site of Cu, whose atom it has pushed into a hole, 1.6 Å from the plane", "such_places_per_nm2": 18.22, "r²SCAN+rVV10": {"site_without_the_guest": {"neighbours": "9 Cu at a mean 2.51 Å, 1 N at a mean 3.13 Å and 6 B at a mean 3.85 Å", "Voronoi_volume_A3": 13.8}, "guest_to_neighbours_A": {"Cu": [2.56, 2.56, 2.58, 2.58, 2.58, 2.58, 2.63, 2.65, 2.65, 2.7], "N": [3.26, 4.02, 4.02, 4.07, 4.07], "B": [3.49, 3.6, 3.6, 4.27, 4.27]}, "guest_Voronoi_volume_A3": 14.9, "largest_move_of_the_host_but_for_the_pushed_atom_A": 0.39, "guest_Bader_charge_e": 0.71, "guest_Hirshfeld_moment_muB": 4.15, "segregation_energy_eV": 1.23}}, {"form": "on a site of Cu, whose atom it has pushed into a hole, 3.6 Å from the plane", "such_places_per_nm2": 18.22, "r²SCAN+rVV10": {"site_without_the_guest": {"neighbours": "12 Cu at a mean 2.51 Å", "Voronoi_volume_A3": 11.2}, "guest_to_neighbours_A": {"Cu": [2.51, 2.52, 2.52, 2.53, 2.53, 2.54, 2.54, 2.54, 2.54, 2.55, 2.58, 2.58]}, "guest_Voronoi_volume_A3": 11.6, "largest_move_of_the_host_but_for_the_pushed_atom_A": 0.33, "guest_Bader_charge_e": 0.71, "guest_Hirshfeld_moment_muB": 3.81, "segregation_energy_eV": 1.31}}, {"form": "interstitial, on the plane", "such_places_per_nm2": 18.22, "r²SCAN+rVV10": {"nearest_site_of_the_clean_cell_A": 2.11, "guest_to_neighbours_A": {"Cu": [2.36, 2.36, 2.36], "N": [2.37, 2.37, 2.37], "B": [2.43, 2.43, 2.43]}, "guest_Voronoi_volume_A3": 13.7, "largest_move_of_the_host_A": 0.34, "guest_Bader_charge_e": 0.85, "guest_Hirshfeld_moment_muB": 4.06, "segregation_energy_eV": 1.43}}], "lowest_form": {"segregation_energy_eV": {"r²SCAN+rVV10": -0.09, "RPBE+D4": -0.11}, "agreement": "The methods agree on the sign. In r²SCAN+rVV10 and RPBE+D4 the interface binds the guest. They span 0.02 eV, or 18% of the largest."}, "cohesion": {"method": "The cell is parted between its two materials by 13 Å of vacuum, with a dipole correction, and relaxed. The change in the work of separation is the guest's energy on the faces less that in its lowest form at the interface (Rice and Wang's measure), so a positive one strengthens it and a negative one embrittles it. This is ideal brittle parting, with no plasticity, and it matters only as far as the guest gathers there. r²SCAN+rVV10 relaxed 6 of the potential's forms on the faces. The two materials stay joined at the cell's second interface.", "lab_check": "This sort missed its lab check, of the sign of a guest's effect on adhesion. With the guest in the lowest form that counted on either face, r²SCAN (in some cases r²SCAN+rVV10) had the right sign in 12 of 13 cases where it lowers a measured adhesion, and in 6 of 11 where it raises one (3 of 11 before we found values on oxides' faces unsound, and stopped counting them). With the guest kept on the wire's face those were 9 of 13 and 9 of 11. Most of the measurements are loose, and a bare face can be far more reactive than a real one.", "with_the_guest_on_the_face_of_the_wire": {"form": "in place of Cu, 0.3 Å beyond the outermost plane of the face of Cu", "r²SCAN+rVV10": {"site_without_the_guest": {"neighbours": "9 Cu at a mean 2.51 Å"}, "guest_to_neighbours_A": {"Cu": [2.56, 2.56, 2.56, 2.56, 2.56, 2.56, 2.69, 2.69, 2.69]}, "largest_move_of_the_host_A": 0.04, "guest_Bader_charge_e": 0.68, "guest_Hirshfeld_moment_muB": 4.27, "change_in_work_function_eV": -0.05, "segregation_energy_eV": -0.14}, "rev-vdW-DF2": {"guest_Hirshfeld_moment_muB": 4.04}, "RPBE+D4": {"guest_Hirshfeld_moment_muB": 4.01}, "change_in_work_of_separation_eV_per_guest": {"r²SCAN+rVV10": -0.06, "RPBE+D4": -0.07}, "at_this_coverage": {"r²SCAN+rVV10": {"J_m2": -0.01, "percent_of_the_clean_work": -2.8}}, "agreement": "The methods agree on the sign. In r²SCAN+rVV10 and RPBE+D4 it lowers the work of separation of the interface. They span 0.01 eV, or 14% of the largest."}, "with_the_guest_on_the_face_of_the_other_material": {"form": "added, 3.5 Å beyond the outermost plane of the face of BN", "r²SCAN+rVV10": {"guest_to_neighbours_A": {"N": [3.48, 4.17, 4.22, 4.23, 4.32, 4.33], "B": [3.7, 3.76, 3.81, 4.42, 4.5, 4.61]}, "largest_move_of_the_host_A": 0.02, "guest_Bader_charge_e": 0.05, "guest_Hirshfeld_moment_muB": 5.02, "change_in_work_function_eV": 0.23, "segregation_energy_eV": 3.24}, "rev-vdW-DF2": {"guest_Hirshfeld_moment_muB": 5.0}, "RPBE+D4": {"guest_Hirshfeld_moment_muB": 4.99}, "change_in_work_of_separation_eV_per_guest": {"r²SCAN+rVV10": 3.32, "RPBE+D4": 2.92}, "at_this_coverage": {"r²SCAN+rVV10": {"J_m2": 0.81, "percent_of_the_clean_work": 152.4}}, "agreement": "The methods agree on the sign. In r²SCAN+rVV10 and RPBE+D4 it raises the work of this parting, which isn't the easiest. They span 0.40 eV, or 12% of the largest."}}, "structure": {"about": "The lowest form at the interface, relaxed in r²SCAN+rVV10, in Å, from the guest outwards. The interface is normal to z.", "cell": [[7.552, 4.36, 0.0], [-7.552, 4.36, 0.0], [-1.259, 0.727, 21.776]], "atoms": "Mn 0.00 0.00 0.00; Cu 2.55 0.00 -0.27; Cu 1.28 -2.21 -0.27; Cu -1.28 -2.21 -0.26; Cu 1.27 2.21 -0.26; Cu -2.55 0.00 -0.27; Cu -1.27 2.21 -0.27; Cu -1.25 0.72 -2.27; Cu 0.00 -1.45 -2.27; Cu 1.25 0.72 -2.27; N 0.00 0.00 2.79; B -1.26 0.73 2.85; B 0.00 -1.46 2.85; B 1.27 0.73 2.85; Cu -2.51 -1.45 -2.30; Cu 0.00 2.90 -2.30; Cu 2.52 -1.45 -2.30; N -2.51 0.00 2.89; N -1.25 2.18 2.89; N -1.25 -2.18 2.89; N 1.26 2.18 2.89; N 1.26 -2.18 2.89; N 2.52 0.00 2.89; B -2.51 -1.46 2.88; B 0.00 2.91 2.88; B 2.52 -1.46 2.88; Cu 0.00 -4.36 -0.26; Cu 3.77 2.18 -0.26; Cu 3.78 -2.18 -0.26; Cu -3.78 0.73 -2.30; Cu 1.26 -3.64 -2.30; Cu 3.78 0.73 -2.30; Cu -1.25 -0.73 -4.34; Cu 0.01 1.45 -4.34; Cu 1.26 -0.73 -4.34; B -2.51 2.91 2.89; B -3.77 0.72 2.89; B 3.78 0.72 2.89; Cu 5.03 0.00 -0.26; Cu -5.04 0.00 -0.26; Cu -2.51 1.45 -4.34; Cu 0.01 -2.91 -4.34; Cu 2.52 1.45 -4.34; N -3.77 2.18 2.90; N -3.77 -2.18 2.90; N 0.00 4.36 2.90; Cu -5.03 -1.45 -2.30; Cu 5.03 -1.45 -2.30; Cu -3.77 -0.73 -4.35; Cu -2.51 -2.91 -4.35; Cu 1.26 3.63 -4.35; N -5.03 0.00 2.90; Cu 2.52 -2.91 -4.35; Cu 3.78 -0.73 -4.35; N 5.04 0.00 2.90; B -5.03 -1.46 2.89; B 0.01 -0.01 6.13; N -1.25 0.72 6.12; N 1.27 0.72 6.12; N 0.01 -1.46 6.12; Cu 0.00 0.00 -6.39; B -2.51 -0.01 6.13; B -1.25 2.17 6.13; B 1.27 2.17 6.13; B -1.25 -2.19 6.13; B 2.53 -0.01 6.13; B 1.27 -2.19 6.13; Cu 6.30 0.72 -2.30; N -2.51 -1.46 6.12; N 0.01 2.90 6.12; N 2.53 -1.46 6.12; Cu -2.51 0.00 -6.40; Cu -1.25 2.18 -6.40; Cu -1.25 -2.18 -6.40; Cu 1.26 2.18 -6.40; Cu 1.26 -2.18 -6.40; Cu 2.52 0.00 -6.40; B -6.29 0.72 2.89; B 6.30 0.72 2.89; N -2.51 2.90 6.12; N -3.77 0.72 6.12; N 3.79 0.72 6.12; B -3.77 2.17 6.13; B 0.01 4.35 6.13; B 3.79 2.17 6.13; Cu 6.30 -0.73 -4.35; Cu 0.00 -4.36 -6.40; Cu 3.78 2.18 -6.40; Cu 3.78 -2.18 -6.40; B -5.03 -0.01 6.13; B 5.05 -0.01 6.13; N -5.02 -1.46 6.12; Cu -5.03 0.00 -6.40; Cu 5.04 0.00 -6.40; Cu -1.25 0.72 -8.45; Cu 0.00 -1.45 -8.45; Cu 1.26 0.72 -8.45; N -6.28 0.72 6.12; N 6.30 0.72 6.12; Cu -2.51 -1.46 -8.45; Cu 0.00 2.91 -8.45; Cu 2.52 -1.46 -8.45; Cu -3.77 0.72 -8.45; Cu -1.26 -3.63 -8.45; Cu 2.52 2.90 -8.45; Cu 1.26 -3.63 -8.45; Cu 3.78 0.72 -8.45; Cu -1.25 0.72 9.24; Cu 1.27 0.72 9.24; Cu 0.01 -1.46 9.24; Cu -2.51 -1.46 9.24; Cu 0.01 2.90 9.24; Cu 2.53 -1.46 9.24; Cu 5.04 -1.46 -8.45; Cu -2.51 2.90 9.24; Cu -3.77 0.72 9.24; Cu 3.79 0.72 9.24; Cu 0.01 1.45 -10.50; Cu -1.25 -0.73 -10.50; Cu 1.27 -0.73 -10.50; Cu -5.02 -1.46 9.24; Cu -2.51 1.45 -10.50; Cu 0.01 -2.91 -10.50; Cu 2.53 1.45 -10.50; Cu -3.77 -0.73 -10.50; Cu 2.53 -2.91 -10.50; Cu 3.79 -0.73 -10.50; Cu -6.28 0.72 9.24; Cu 6.30 0.72 9.24; Cu 5.04 1.45 -10.50; Cu -6.28 -0.73 -10.50; Cu 6.30 -0.73 -10.50"}, "notes_on_the_results": {"doubts": ["In rev-vdW-DF2, at the interface, there's no value. Another form or spin state lies over 0.05 eV below r²SCAN+rVV10's lowest there, in that method."]}, "run_times": ["r²SCAN+rVV10 stresses of the perfect crystal, for its lattice, in the DFT code (1 atoms): 5 s on 16 vCPUs (AMD EPYC).", "relaxations with the learned potential PET-OMAT, which propose the guest's sites, 3 runs (108 to 132 atoms): 81 to 149 s each on 16 vCPUs (AMD EPYC).", "r²SCAN+rVV10 relaxation, 8 runs (108 to 132 atoms): 99 to 802 s each on 8 vCPUs (AMD EPYC, Intel Xeon).", "r²SCAN+rVV10 single point, with a search for lower electronic states, in the DFT code, 8 runs (108 to 133 atoms): 464 to 1,067 s each on 16 vCPUs (AMD EPYC, Intel Xeon).", "rev-vdW-DF2 stresses of the perfect crystal, for its lattice, in the DFT code (1 atoms): 6 s on 16 vCPUs (AMD EPYC).", "rev-vdW-DF2 single point, with a search for lower electronic states, in the DFT code, 6 runs (108 to 133 atoms): 23 to 46 s each on one H100.", "rev-vdW-DF2 single point, with a search for lower electronic states, in the DFT code (108 atoms): 297 s on 16 vCPUs (AMD EPYC).", "RPBE+D4 stresses of the perfect crystal, for its lattice, in the DFT code (1 atoms): 6 s on 16 vCPUs (AMD EPYC).", "RPBE+D4 single point, with a search for lower electronic states, in the DFT code, 6 runs (108 to 133 atoms): 21 to 38 s each on one H100.", "RPBE+D4 single point, with a search for lower electronic states, in the DFT code (108 atoms): 388 s on 16 vCPUs (Intel Xeon).", "r²SCAN+rVV10 relaxation, 5 runs (132 to 133 atoms): 322 to 1,238 s each on 16 vCPUs (Intel Xeon).", "r²SCAN+rVV10 relaxation, 6 runs (132 to 133 atoms): 20 to 54 s each on one H100.", "r²SCAN+rVV10 single point, with a search for lower electronic states, in the DFT code, 3 runs (132 to 133 atoms): 53 to 70 s each on one H100."]}